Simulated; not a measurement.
{"formula": "CaNbGe", "space_group": "P4/nmm", "property": "optical response and colour of a metal", "method": {"name": "r²SCAN", "program": "dft", "known_error": "In our tests on 21 metals, its reflectance near 633 nm missed the measured one by 4 percentage points in the median, but by 19 to 28 in copper, TiN and AuAl₂, and in an earlier test by 38 in VN."}, "notes": ["The spectrum is that of independent particles, without local fields or spin–orbit coupling. The free electrons' damping isn't calculated, but taken as 0.1 eV. The transitions between bands are smeared by 0.1 eV, and their lifetimes, which would smooth peaks and dips, are left out.", "A reflectance is a flat surface's at normal incidence, and the colour is that of its mirror reflection in daylight. They and ε are means over polarisations. The film is free-standing and has that mean ε, and the sunlight is AM1.5G. The sphere is far smaller than the wavelength, and a value for a range is a mean over photon energy.", "The lowest plasmon is taken as the first energy at which ε₁ rises through zero with an ε₂ under 2, or under 5 if that zero is sharp. The strongest peak of energy loss can lie far higher. Over 8 eV ε₁ often grazes zero, so the plasmon can be many eV wide, and another zero could have counted. Its energy hasn't been tested against measurement."], "structure": {"origin_choice": 2, "cell": {"a": 4.068, "c": 8.001}, "sites": [["Ca", "2c", 0.25, 0.25, 0.3442], ["Nb", "2a", 0.75, 0.25, 0], ["Ge", "2c", 0.25, 0.25, 0.7655]], "relaxed_in": "r²SCAN", "starting_structure": "a calculated one from the Alexandria database"}, "values": {"unscreened_plasma_energy_of_free_electrons_eV": 3.42, "least_unscreened_plasma_energy_over_polarisations_eV": 0.98, "polarisation_of_plasmon_and_onset": "across c", "lowest_plasmon_eV": 15.66, "interband_onset_eV": null, "reflectance_percent": {"450 nm": 54, "550 nm": 46, "633 nm": 46, "650 nm": 46}, "permittivity_at_633_nm": {"ε1": 12, "ε2": 18}, "interband_ε2": {"0.5 eV": 14, "0.75 eV": 9.1, "1 eV": 3.2, "1.25 eV": 12, "1.5 eV": 15, "2 eV": 18, "3 eV": 19, "5 eV": 6.1}, "colour_CIELAB": {"L*": 74, "a*": 4, "b*": -7, "C*": 8}, "sunlight_absorbed_by_an_opaque_piece_percent": 52, "daylight_through_a_10_nm_film_percent": 24, "width_of_hyperbolic_range_eV": 0.58, "absorption_of_a_small_sphere_in_water_um2_per_um3": {"400 to 700 nm": 10, "700 to 1350 nm": 5.2}, "mean_interband_ε2_from_800_to_2500_nm": 10}, "ground_state": {"method": "r²SCAN", "program": "dft", "energy_above_hull_meV_per_atom": 70, "magnetic_order": "none"}, "notes_on_the_results": {"notes": ["The free electrons' plasma energy is 3.42 eV (4.1 across c and 1.0 along c). The plasmon is given for light polarised across c, where the crystal conducts best. That polarisation's ε₁ first rises through zero at 1.00 eV, but with an ε₂ of 5.6 that is too damped to count as a plasmon. The lowest zero that is sharp, or has little loss, is the plasmon at 15.66 eV.", "Up to 8 eV, the mean ε₂ of the transitions between bands has local peaks of 15 at 0.6 eV, 22 at 2.7 eV and 8.2 at 7.2 eV. For light polarised across c, the ε₂ of the transitions between bands is already over 1 at 0.3 eV, the lowest energy that is looked at, so no onset is given. A clear window, in which it stays under 1 just above the plasmon, is looked for only where the plasmon lies under 5 eV.", "At 633 nm, depending on the polarisation, it reflects 49% across c and 40% along c, a contrast of 9 points.", "Between 0.5 and 5 eV, a small sphere of it in water absorbs with its most prominent peak at 0.97 eV, where its cross-section for each volume is 11 μm² per μm³ and ε is −2.1 + 6.2i for the polarisation that absorbs most. By 5 eV that cross-section has risen further, to 75. The sphere's plasmon needs ε₁ near −3.5 and a small ε₂.", "From 0.3 eV, the lowest energy that is looked at, to 0.88 eV the crystal is hyperbolic: ε₁ is negative for one polarisation and positive for another, and in both larger in size than ε₂. The loss matters least at 0.31 eV, where ε is −128 + 67i across c and 9.8 + 5.1i along c. Its upper end is set by the negative ε₁, and just beyond it ε is −7.3 + 7.6i across c."]}, "run_times": {"this_property": ["r²SCAN single point with independent-particle optics (6 atoms, 432 k-points, 96 bands, k·p interpolation between the k-points): 36 s on 4 vCPUs (AMD EPYC)."]}}